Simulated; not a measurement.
{"formula": "TlTbSe2", "space_group": "R-3m", "property": "Seebeck coefficient against doping and temperature", "of": {"carriers": "electrons"}, "method": {"name": "Boltzmann equation at a constant relaxation time, on HSE06's bands without spin–orbit coupling, as our own script fitted them to its levels and r²SCAN's", "program": "Our DFT code and BoltzTraP2 26.3.1", "known_error": "In our only tests with gaps over 1 eV in r²SCAN, on three oxides and TiCoSb, whose gaps reach 2.2 eV, it fell short of all 14 measured coefficients, typically by a third. Those tests were with spin–orbit coupling."}, "notes": ["Each mass is that of one parabolic band with as many electrons and the same conductivity or Seebeck coefficient.", "The values without an axis are for grains of all orientations side by side.", "While one sign of carrier conducts, the coefficient depends on how the relaxation time changes with energy, and not on its length. The second set of values has scattering in proportion to the density of states, which in doped crystals missed measurements by more, nearly always falling short, and sometimes had the wrong sign.", "Doping only moves the Fermi level in the static crystal's bands, which is crude at 10²¹ per cm³. Phonon drag and polarons are left out, and whether the crystal can be so doped or so heated isn't calculated.", "The remaining notes are on the crystal's structure and ground state.", "Tb is calculated as trivalent, with its 4f electrons held in the core, so their moment and levels are left out. Its PAW file is pslibrary's, regenerated with an added f projector that was set by agreement with VASP.", "The gap in r²SCAN+rVV10 is typically 20 to 30% too narrow, by our tests.", "The ground state's values with spin–orbit coupling are our DFT code's without it, plus the changes that VASP finds in r²SCAN, since our DFT code can't add it with our PAW files that hold 4f electrons in the core."], "caution": "Some of these results are doubtful; see the notes after them.", "structure": {"cell": {"a": 4.147, "c": 23.076}, "sites": [["Tl", "3a", 0, 0, 0], ["Tb", "3b", 0, 0, 0.5], ["Se", "6c", 0, 0, 0.2356]], "relaxed_in": "r²SCAN+rVV10", "starting_structure": "a calculated one from the Materials Project"}, "values": {"net_doping_per_cm3": [1e+18, 1e+19, 1e+20, 1e+21], "seebeck_coefficient_microvolt_per_K": {"300 K": [-626, -428, -234, -76], "600 K": [-711, -512, -316, -136], "900 K": [-761, -563, -365, -177]}, "seebeck_coefficient_with_scattering_by_density_of_states_microvolt_per_K": {"300 K": [-588, -390, -196, -48], "600 K": [-667, -469, -273, -100], "900 K": [-716, -519, -322, -139]}, "seebeck_coefficient_by_axis_microvolt_per_K": {"a": {"300 K": [-628, -430, -236, -75], "600 K": [-710, -512, -315, -133], "900 K": [-758, -560, -362, -174]}, "c": {"300 K": [-599, -401, -208, -98], "600 K": [-718, -520, -327, -172], "900 K": [-792, -594, -398, -216]}}, "conductivity_over_relaxation_time_1e18_per_ohm_m_s": {"300 K": [0.043, 0.43, 4.2, 39], "600 K": [0.04, 0.4, 3.9, 37], "900 K": [0.037, 0.37, 3.7, 35]}, "conductivity_over_relaxation_time_by_axis_1e18_per_ohm_m_s": {"a": {"300 K": [0.059, 0.59, 5.9, 55], "600 K": [0.055, 0.55, 5.5, 51], "900 K": [0.051, 0.51, 5.1, 48]}, "c": {"300 K": [0.01, 0.1, 0.97, 6.9], "600 K": [0.0087, 0.086, 0.85, 8.3], "900 K": [0.0089, 0.089, 0.89, 9.2]}}, "undoped_seebeck_coefficient_microvolt_per_K": {"900 K": 364}, "undoped_seebeck_coefficient_with_scattering_by_density_of_states_microvolt_per_K": {"900 K": 926}, "undoped_seebeck_coefficient_by_axis_microvolt_per_K": {"a": {"900 K": -12}, "c": {"900 K": 885}}, "undoped_conductivity_over_relaxation_time_1e18_per_ohm_m_s": {"900 K": 0.00026}, "undoped_conductivity_over_relaxation_time_by_axis_1e18_per_ohm_m_s": {"a": {"900 K": 0.00022}, "c": {"900 K": 0.00032}}, "undoped_carriers_of_each_sign_per_cm3": {"900 K": 1900000000000000.0}, "fermi_level_above_the_conduction_band_bottom_eV": {"300 K": [-0.13, -0.07, 0.0, 0.12], "600 K": [-0.31, -0.19, -0.06, 0.1], "900 K": [-0.51, -0.33, -0.15, 0.07]}, "conductivity_mass_in_electron_masses": {"300 K": [0.66, 0.66, 0.67, 0.73], "600 K": [0.71, 0.71, 0.72, 0.77], "900 K": [0.76, 0.76, 0.76, 0.8]}, "seebeck_mass_in_electron_masses": {"300 K": [2.8, 2.8, 2.8, 2.6], "600 K": [2.7, 2.7, 2.7, 2.7], "900 K": [2.6, 2.6, 2.6, 2.6]}, "highest_power_factor_over_relaxation_time_1e10_W_per_m_K2_s": {"300 K": 28, "600 K": 68, "900 K": 110}, "doping_at_that_power_factor_per_cm3": {"300 K": 3e+20, "600 K": 8e+20, "900 K": 1e+21}, "seebeck_coefficient_at_that_power_factor_microvolt_per_K": {"300 K": -145, "600 K": -149, "900 K": -177}, "gap_of_these_bands_eV": 1.71}, "ground_state": {"method": "r²SCAN+rVV10", "program": "our DFT code", "energy_above_hull_meV_per_atom": 0, "magnetic_order_without_4f_moments": "none"}, "notes_on_the_results": {"notes": ["The bands are r²SCAN's, corrected by a fit to HSE06's own levels at 58 k-points. Near the edges the fit misses a point that is left out of it by about 4 meV, on average.", "The bands have a gap of 1.71 eV, against a gap of 1.45 eV in r²SCAN. The 4f electrons of Tb are held in the core. That leaves out their moments, which would scatter the carriers, and their levels, which may lie in the gap and trap them.", "Within 0.3 eV of their bottom, the conduction bands have minima at the zone-boundary point k = (0, 0.5, 1) (3 valleys) and at the zone-boundary point k = (0, 0.5, 1) (3 valleys, 0.12 eV higher). Here k is in the reciprocal axes of the conventional cell. Valleys with a barrier of under 15 meV between them count as one. Where two bands cross, the interpolation can make the crossing look like a valley.", "These bands leave out spin–orbit coupling, which our DFT code can't give with the PAW files that we made to hold 4f in the core. It would change the coefficient wherever it splits or moves a band's edge. In VASP's r²SCAN, the bands have a gap of 1.42 eV with it, and a gap of 1.48 eV without.", "The sums count the calculated bands' states within 1.2 eV of the band edges, with BoltzTraP2's limit on the Fermi function's argument (fd._FD_XMAX) set to 60. For the second set, our script finds the mean squared velocity at each energy in bins of 0.005 meV, on up to eight randomly shifted k-meshes.", "BoltzTraP2 interpolated the bands from 427 k-points that symmetry leaves distinct, and misses further points near the edges by about 1 meV. As a check, the sums were repeated with those further points in the interpolation, with other random shifts. That changes the given tables of Seebeck coefficients and conductivities by 1% or less, with a coefficient's size taken as at least 86 μV/K and at most 500.", "The undoped values hang on the gap, and the coefficient above all on the assumption that electrons and holes have the same relaxation time. At 900 K they hold only for a perfect crystal, since a real one's defects can outnumber so few carriers. At 300 and 600 K so few carriers cross the gap that they aren't given.", "The highest power factor is sought among the dopings of 10¹⁷ to 10²¹ per cm³ that give the coefficient the carriers' own sign, and leave the Fermi level within 0.5 eV of the gap. At 900 K it is still rising at one of those limits."]}, "run_times": {"this_property": ["Our DFT code, r²SCAN single point, 2 runs (4 atoms): 5 s (100 k-points) and 6 s (392 k-points) on 4 vCPUs (AMD EPYC).", "Our DFT code, r²SCAN single point with band energies, 8 runs (4 atoms, 100 k-points): from 4 s (bands at 5 k-points) to 14 s (bands at 255 k-points) on 4 vCPUs (AMD EPYC), summing to 59 s.", "Gaussian-process model of a hybrid's correction to the bands, 3 runs: 1 to 2 s each on 4 vCPUs (AMD EPYC), summing to 4 s.", "Our DFT code, HSE06 single point with band energies, 2 runs (4 atoms, 64 k-points, light settings): 78 s (bands at 20 k-points) and 1.7 min (bands at 28 k-points) on 16 vCPUs (AMD EPYC).", "BoltzTraP2, band interpolation and Boltzmann transport, 2 runs (4 atoms, 4 bands): 14 s (467 irreducible k-points) and 15 s (427 irreducible k-points) on 4 vCPUs (AMD EPYC).", "BoltzTraP2, band interpolation and search for valleys (4 atoms, 4 bands, 427 irreducible k-points): 5 s on 4 vCPUs (AMD EPYC).", "Together these used 55 vCPU-minutes."]}}